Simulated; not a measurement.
{"material": "amorphous SiO₂/largely crystalline HfO₂ with an oxide layer of 50% Ga and 50% Sn, at 3.6×10¹⁴ cations/cm²", "family": "thinner and thicker dipole layers between amorphous silica and largely crystalline hafnia", "design": {"dopant": "Sn", "codopant": "Ga", "share": 50, "cations": 4}, "added_cations_1e14_per_cm2": {"Ga": 1.81, "Sn": 1.81}, "method": "Learned potentials made this structure. NEP89 quenched the two films, and PET-MAD relaxed them, and then, with every mass set to 25 u, melted the middle of the stack at 5000 K, held it at 3200 K for 4.5 ps, cooled it to 1400 K in 9 ps and then to 100 K, and relaxed it. r²SCAN at 500 eV (PAW, Γ point, dipole correction) then relaxed it for up to 12 steps, towards 0.12 eV/Å. Atoms tagged 0 stayed where the potentials put them, and those tagged 2 moved as one body. The undoped stacks' and crystalline oxides' values were calculated beforehand in the DFT code, with the same PAW files. A threshold shift is the vacuum step of a blank, which is the same stack with a layer of HfO₂, less this stack's. The blank's layer has as many cations as this one. What HSE06 adds to the blank is taken from a blank with eight. No cell was tested for whether bonds still join the silica to the hafnia.", "check_against_measurements": "At this dose the method failed its check. With La, Al and Y, mean shifts from the blank were 0.165 V off, where predicting no shift gives 0.166, though the three came out in the measured order. From the stack with no layer, which wasn't the check's zero, they were 0.05 V off. The measured values were interpolated or scaled from other doses, and the other elements and quantities are unchecked at this one. No measured shift was compared for Ga. No measured shift was compared for Sn.", "limits": "There is no silicon channel, gate metal or fixed charge, and the layer was put at the interface by hand. The potentials have no explicit long-range electrostatics. PET-MAD's energies favour large dipoles more than r²SCAN's do, so it probably exaggerates differences between layers. The slab's free faces can set its gap. The melt's height is fixed by an assumed volume for each oxide, which the added thickness mostly repeats.", "note": "This is one small glass. Its step scatters from glass to glass by 0.6 to 1.2 V, depending on the layer, so only the mean of many is a prediction. A state's shares are as the DFT code divides it among the atoms, and another division would give other shares.", "zero_of_the_shifts": "The blank only adds HfO₂ to HfO₂, which should shift nothing, yet its vacuum step lies 0.21 ± 0.05 V from that of the stack with no layer, for an unknown cause. So the zero of these shifts is unsure by about that much, and those from the blank were mostly more negative than the measured ones.", "threshold_shift_of_all_cells_V": {"mean": 0.028, "standard_error": 0.079, "cells": 119, "mean_from_the_stack_with_no_layer": 0.277}, "r2SCAN": {"vacuum_step_hafnia_less_silica_eV": -2.311, "slab_gap_eV": 2.961, "highest_filled_state_shares": {"Si": 0.05, "O": 0.95, "Hf": 0.01, "Sn": 0.0, "Ga": 0.0}, "lowest_empty_state_shares": {"Si": 0.0, "O": 0.41, "Hf": 0.48, "Sn": 0.1, "Ga": 0.01}, "threshold_shift_V": 0.973, "largest_force_left_eV_per_angstrom": 0.104, "dopants": {"Ga": {"effective_coordination_number": 3.52, "oxygen_bond_angstrom": 1.83, "share_of_its_oxygens_on_Si": 0.43, "share_of_its_oxygens_on_Hf": 0.43}, "Sn": {"effective_coordination_number": 5.05, "oxygen_bond_angstrom": 2.029, "share_of_its_oxygens_on_Si": 0.1, "share_of_its_oxygens_on_Hf": 0.8}}, "Si_O_Si_bridges": 45, "oxygens_on_one_Si": 7, "O_O_bonds": 0}, "structure_from_the_learned_potentials": {"cell_angstrom": [10.5, 10.5, 28.0], "elements": "Si O O O O Si Si O O O Si O Si O O Si Si O Si Si O O O O O O O Si O O Si O O O O O O O Si O Si Si O O Si O Si O O O O Si O O O O Si O O O Si O O Si O O Si O O Si Si Si O O O O Hf O O Hf Hf O O O O O Hf O O O O O Hf O O O Hf O O O O O O Hf O O Hf Hf Hf O O O O O Hf O O Hf Hf Hf O O Hf O O Hf O O O O Hf Hf O O Hf O Hf O Hf Hf O Hf Hf O O Sn O Ga Sn O O O O O Ga", "tags": "11111010010010001101010101001101001111001001101010010010000111100101101111211121121112111212112221221111212212122111111222222121212211222212222211111111111", "positions_angstrom": [[5.897, 3.976, 11.451], [5.441, 7.716, 12.258], [1.026, 8.13, 11.31], [7.534, 4.366, 15.197], [10.102, 4.752, 12.247], [1.683, 9.349, 6.024], [9.048, 7.214, 9.625], [3.358, 4.165, 8.62], [4.925, 0.256, 5.781], [9.175, 8.785, 10.185], [9.61, 0.079, 6.208], [5.833, 0.377, 8.248], [3.994, 1.664, 11.549], [0.012, 7.313, 8.9], [5.95, 8.423, 5.452], [5.747, 9.278, 8.518], [7.922, 2.71, 9.97], [2.092, 3.984, 12.533], [7.364, 8.308, 6.296], [5.797, 0.009, 14.389], [2.105, 6.207, 7.867], [9.254, 4.414, 16.99], [8.967, 1.576, 6.03], [9.37, 2.063, 13.43], [4.511, 8.769, 7.573], [5.754, 8.891, 10.064], [7.072, 8.589, 7.879], [4.584, 9.181, 5.979], [8.346, 1.608, 11.06], [0.378, 2.472, 11.268], [1.116, 0.447, 8.329], [2.934, 1.356, 12.811], [8.209, 4.13, 6.72], [3.106, 8.949, 5.301], [0.586, 3.864, 15.044], [3.038, 6.719, 12.653], [6.369, 3.209, 10.101], [5.95, 10.021, 12.882], [8.014, 2.541, 6.952], [8.266, 6.064, 8.621], [4.692, 6.338, 12.525], [0.682, 6.831, 7.495], [0.907, 7.991, 6.417], [10.204, 10.476, 11.94], [5.13, 9.317, 11.569], [1.533, 2.036, 8.314], [9.715, 1.527, 11.947], [8.243, 2.182, 8.524], [8.649, 6.516, 11.039], [2.145, 10.183, 7.336], [6.48, 2.259, 6.544], [0.094, 9.385, 10.785], [10.131, 0.107, 7.766], [10.202, 5.732, 6.84], [5.029, 2.856, 12.314], [7.892, 6.78, 6.127], [8.597, 5.654, 7.071], [3.987, 2.076, 7.354], [8.492, 9.428, 5.888], [7.326, 4.424, 12.213], [0.906, 4.027, 11.458], [3.114, 6.793, 10.086], [8.841, 4.027, 10.157], [5.31, 1.259, 6.985], [0.48, 10.253, 5.33], [3.343, 2.231, 10.158], [3.064, 2.584, 8.552], [1.062, 10.25, 9.78], [3.465, 9.05, 11.506], [2.675, 5.5, 9.187], [2.598, 7.712, 11.37], [8.698, 4.97, 11.458], [0.263, 9.984, 19.102], [4.988, 5.285, 11.256], [2.032, 9.224, 20.886], [9.133, 1.831, 16.207], [7.511, 0.605, 16.523], [4.856, 0.448, 11.045], [9.03, 9.224, 20.884], [7.315, 5.513, 17.131], [3.976, 5.972, 17.32], [3.782, 8.897, 22.698], [5.948, 7.02, 17.58], [5.452, 4.67, 16.606], [0.384, 6.755, 15.369], [2.028, 1.251, 20.684], [9.074, 3.27, 18.658], [3.678, 4.873, 19.103], [3.541, 2.342, 18.117], [5.531, 3.972, 20.884], [7.539, 4.684, 18.924], [9.032, 3.976, 20.887], [5.464, 8.703, 18.605], [5.739, 10.415, 17.499], [3.781, 1.205, 22.638], [0.28, 6.457, 22.649], [3.783, 10.336, 21.168], [6.937, 9.731, 15.265], [7.281, 6.456, 22.644], [2.032, 3.975, 20.883], [3.656, 7.674, 18.504], [7.165, 2.022, 18.169], [3.32, 6.92, 15.785], [5.169, 1.468, 18.608], [0.284, 3.646, 22.697], [8.761, 6.96, 17.458], [5.531, 7.751, 22.274], [0.28, 10.338, 21.169], [5.519, 3.741, 14.757], [7.28, 3.646, 22.699], [0.447, 2.245, 18.158], [0.28, 8.899, 22.697], [9.029, 1.252, 20.687], [2.017, 4.981, 17.228], [2.076, 2.901, 14.175], [6.297, 1.623, 14.944], [3.68, 3.258, 15.144], [0.412, 0.698, 16.85], [9.226, 8.604, 18.598], [9.03, 7.752, 22.275], [9.032, 6.503, 20.69], [3.782, 6.455, 22.646], [5.53, 2.5, 22.274], [5.529, 1.251, 20.688], [0.281, 1.205, 22.64], [2.108, 3.616, 18.674], [7.279, 8.897, 22.698], [3.92, 10.201, 19.126], [5.529, 6.499, 20.69], [0.595, 7.532, 18.365], [9.031, 2.5, 22.273], [2.03, 7.753, 22.278], [1.415, 1.142, 15.103], [7.357, 9.202, 19.138], [0.282, 5.09, 21.175], [5.532, 9.222, 20.882], [3.782, 5.089, 21.173], [7.282, 1.204, 22.645], [2.05, 8.901, 18.652], [7.282, 5.087, 21.172], [2.03, 6.503, 20.693], [2.031, 2.5, 22.27], [7.282, 10.338, 21.171], [3.781, 3.646, 22.698], [1.421, 4.818, 10.13], [0.198, 5.945, 17.128], [9.181, 9.972, 17.095], [2.652, 10.439, 14.169], [9.231, 3.37, 14.91], [4.286, 10.37, 14.92], [5.131, 5.41, 13.787], [1.712, 8.968, 13.932], [1.872, 9.868, 17.015], [0.17, 4.645, 19.086], [1.95, 7.418, 14.74]]}, "structure_after_r2SCAN": {"cell_angstrom": [10.5, 10.5, 28.0], "elements": "Si O O O O Si Si O O O Si O Si O O Si Si O Si Si O O O O O O O Si O O Si O O O O O O O Si O Si Si O O Si O Si O O O O Si O O O O Si O O O Si O O Si O O Si O O Si Si Si O O O O Hf O O Hf Hf O O O O O Hf O O O O O Hf O O O Hf O O O O O O Hf O O Hf Hf Hf O O O O O Hf O O Hf Hf Hf O O Hf O O Hf O O O O Hf Hf O O Hf O Hf O Hf Hf O Hf Hf O O Sn O Ga Sn O O O O O Ga", "tags": "11111010010010001101010101001101001111001001101010010010000111100101101111211121121112111212112221221111212212122111111222222121212211222212222211111111111", "positions_angstrom": [[5.996, 3.949, 11.39], [5.578, 7.665, 12.271], [1.142, 8.087, 11.3], [7.995, 4.255, 14.997], [10.201, 4.601, 12.336], [1.683, 9.349, 6.024], [9.069, 7.163, 9.643], [3.358, 4.165, 8.62], [4.925, 0.256, 5.781], [9.201, 8.718, 10.241], [9.61, 0.079, 6.208], [5.833, 0.377, 8.248], [4.162, 1.588, 11.434], [0.012, 7.313, 8.9], [5.95, 8.423, 5.452], [5.747, 9.278, 8.518], [8.032, 2.682, 9.98], [2.297, 3.898, 12.446], [7.364, 8.308, 6.296], [6.231, -0.083, 14.154], [2.105, 6.207, 7.867], [9.758, 4.245, 16.725], [8.967, 1.576, 6.03], [9.508, 1.846, 13.453], [4.511, 8.769, 7.573], [5.811, 8.76, 10.022], [7.072, 8.589, 7.879], [4.584, 9.181, 5.979], [8.464, 1.577, 11.065], [0.503, 2.389, 11.292], [1.116, 0.447, 8.329], [3.15, 1.228, 12.695], [8.209, 4.13, 6.72], [3.106, 8.949, 5.301], [1.051, 3.676, 14.934], [3.189, 6.655, 12.663], [6.486, 3.208, 10.054], [6.335, 9.959, 12.634], [8.014, 2.541, 6.952], [8.266, 6.064, 8.621], [4.865, 6.271, 12.508], [0.682, 6.831, 7.495], [0.907, 7.991, 6.417], [10.298, 10.373, 11.945], [5.299, 9.248, 11.512], [1.533, 2.036, 8.314], [9.841, 1.418, 11.931], [8.243, 2.182, 8.524], [8.788, 6.421, 11.071], [2.145, 10.183, 7.336], [6.48, 2.259, 6.544], [0.156, 9.303, 10.771], [10.131, 0.107, 7.766], [10.202, 5.732, 6.84], [5.161, 2.792, 12.218], [7.892, 6.78, 6.127], [8.597, 5.654, 7.071], [3.987, 2.076, 7.354], [8.492, 9.428, 5.888], [7.418, 4.331, 12.207], [1.027, 3.943, 11.474], [3.184, 6.751, 10.102], [8.984, 3.977, 10.177], [5.31, 1.259, 6.985], [0.48, 10.253, 5.33], [3.434, 2.178, 10.11], [3.064, 2.584, 8.552], [1.082, 10.204, 9.761], [3.615, 9.0, 11.557], [2.675, 5.5, 9.187], [2.711, 7.687, 11.378], [8.825, 4.885, 11.497], [0.861, 9.746, 18.776], [5.106, 5.265, 11.198], [2.638, 8.879, 20.578], [9.636, 1.767, 16.228], [8.053, 0.391, 16.234], [5.0, 0.365, 10.947], [9.637, 8.879, 20.577], [7.835, 5.305, 16.9], [4.496, 5.779, 17.065], [4.388, 8.552, 22.391], [6.505, 6.836, 17.253], [5.959, 4.468, 16.401], [0.85, 6.502, 15.173], [2.634, 0.906, 20.377], [9.597, 2.935, 18.26], [4.272, 4.593, 18.81], [4.095, 2.068, 17.84], [6.137, 3.627, 20.577], [8.099, 4.391, 18.652], [9.638, 3.631, 20.58], [6.059, 8.461, 18.304], [6.331, 10.17, 17.2], [4.387, 0.86, 22.331], [0.886, 6.112, 22.341], [4.389, 9.992, 20.86], [7.423, 9.608, 14.93], [7.888, 6.111, 22.336], [2.639, 3.63, 20.575], [4.262, 7.417, 18.332], [7.692, 1.774, 17.931], [3.744, 6.855, 15.655], [5.721, 1.202, 18.329], [0.89, 3.301, 22.39], [9.305, 6.734, 17.261], [6.137, 7.406, 21.967], [0.886, 9.994, 20.861], [5.979, 3.6, 14.546], [7.886, 3.301, 22.392], [1.035, 1.995, 17.983], [0.887, 8.554, 22.39], [9.635, 0.907, 20.38], [2.611, 4.747, 16.945], [2.54, 2.762, 14.051], [6.742, 1.491, 14.745], [4.174, 3.075, 14.993], [0.955, 0.444, 16.69], [9.8, 8.375, 18.288], [9.637, 7.407, 21.967], [9.639, 6.158, 20.383], [4.389, 6.11, 22.339], [6.137, 2.155, 21.966], [6.135, 0.906, 20.38], [0.887, 0.86, 22.333], [2.692, 3.368, 18.378], [7.886, 8.552, 22.391], [4.513, 9.934, 18.821], [6.135, 6.154, 20.383], [1.185, 7.306, 18.082], [9.638, 2.155, 21.966], [2.636, 7.408, 21.97], [1.853, 1.022, 14.973], [7.948, 9.002, 18.842], [0.888, 4.746, 20.868], [6.138, 8.877, 20.575], [4.388, 4.744, 20.865], [7.888, 0.859, 22.337], [2.661, 8.652, 18.333], [7.888, 4.742, 20.865], [2.636, 6.158, 20.386], [2.638, 2.155, 21.963], [7.889, 9.993, 20.863], [4.387, 3.301, 22.39], [1.43, 4.813, 10.154], [0.764, 5.675, 16.92], [9.719, 9.739, 16.777], [3.036, 10.274, 14.034], [9.694, 3.26, 14.782], [4.72, 10.259, 14.682], [5.356, 5.312, 13.716], [2.009, 8.858, 13.908], [2.487, 9.692, 16.748], [0.754, 4.416, 18.757], [2.373, 7.237, 14.531]]}, "run_times": ["melt and quench of 2 cells with the learned potential PET-MAD, 64 runs (155 atoms): 1,915 to 4,981 s each on 4 vCPUs (AMD EPYC, Intel Xeon).", "r²SCAN relaxation, 128 runs (155 atoms): 108 to 999 s each on 16 vCPUs (AMD EPYC, Intel Xeon).", "HSE06 single point, 4 runs (155 atoms): 549 to 798 s each on 16 vCPUs (AMD EPYC, Intel Xeon)."]}